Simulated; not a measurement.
{"formula": "CsLaIn2Cl6", "space_group": "R3", "property": "electric field gradients and quadrupole couplings", "method": {"name": "r²SCAN+rVV10", "program": "dft", "known_error": "In our tests on 74 crystals, 83 quadrupole couplings of various elements lay typically 10% from the measured ones, and within 25% four times in five, though small ones can be far off."}, "notes": ["The gradients are for atoms at rest. Vzz is the tensor's principal value of largest size. A coupling is the size of eQVzz/h, for the isotope's tabulated quadrupole moment Q (Stone, IAEA, INDC(NDS)-0833, 2021). A site's number counts its element's sites in the structure's order.", "Spin–orbit coupling is left out, which can move the gradients at and beside In. In our tests it moved some heavy elements' by next to nothing, and Bi's in Bi₂Se₃ by over half.", "The remaining notes are on the crystal's structure and ground state.", "The gap of a halide in r²SCAN+rVV10 is typically 25 to 35% too narrow, by our tests."], "caution": "Some of these results are doubtful; see the notes after them.", "structure": {"cell": {"a": 8.15, "c": 17.803}, "sites": [["Cs", "3a", 0, 0, 0], ["La", "3a", 0, 0, 0.4604], ["In", "3a", 0, 0, 0.2333], ["In", "3a", 0, 0, 0.7529], ["Cl", "9b", -0.0002, 0.5999, 0.1957], ["Cl", "9b", 0.0368, 0.2673, 0.3507]], "relaxed_in": "r²SCAN+rVV10", "starting_structure": "a calculated one from the Alexandria database"}, "values": {"sites": {"Cs": {"Vzz_1e21_V_per_m2": 6.18, "asymmetry": 0.0, "isotope": "133Cs", "quadrupole_coupling_size_MHz": 0.512, "highest_NQR_line_MHz": 0.11}, "La": {"Vzz_1e21_V_per_m2": 2.24, "asymmetry": 0.0, "isotope": "139La", "quadrupole_coupling_size_MHz": 11.2, "highest_NQR_line_MHz": 2.39}, "In1": {"Vzz_1e21_V_per_m2": -5.64, "asymmetry": 0.0, "isotope": "115In", "quadrupole_coupling_size_MHz": 105, "highest_NQR_line_MHz": 17.6}, "In2": {"Vzz_1e21_V_per_m2": 0.84, "asymmetry": 0.0, "isotope": "115In", "quadrupole_coupling_size_MHz": 15.7, "highest_NQR_line_MHz": 2.62}, "Cl1": {"Vzz_1e21_V_per_m2": 1.83, "asymmetry": 0.73, "Vzz_axis": "at 23° to its shortest bond (to La)", "isotope": "35Cl", "quadrupole_coupling_size_MHz": 3.61, "highest_NQR_line_MHz": 1.96}, "Cl2": {"Vzz_1e21_V_per_m2": -3.55, "asymmetry": 0.9, "Vzz_axis": "at right angles to c", "isotope": "35Cl", "quadrupole_coupling_size_MHz": 7.01, "highest_NQR_line_MHz": 3.95}}}, "ground_state": {"method": "r²SCAN+rVV10", "program": "dft", "energy_above_hull_meV_per_atom": 109, "magnetic_order": "none"}, "notes_on_the_results": {"notes": ["By Löwdin's projections, Cl1's p orbital along the axis of Vzz holds 1.78 electrons, and the two across it 1.84 each on average; Cl2's p orbital along the axis of Vzz holds 1.85 electrons, and the two across it 1.79 each on average. These counts move charge from anions to cations, so they compare only between sites with like neighbours, and to about 0.03 electron. In our tests an imbalance of under 0.2 electron followed the gradient poorly.", "Where the asymmetry is near 1, Vzz's sign and axis say little.", "The remaining notes are on the crystal's structure and ground state.", "The crystal's relaxation moved far from the starting structure."]}, "run_times": {"this_property": ["r²SCAN+rVV10 single point with electric field gradients (10 atoms, 5×5×5 k-mesh): 40 s on 4 vCPUs (Intel Xeon).", "r²SCAN+rVV10 single point (10 atoms, 5×5×5 k-mesh): 45 s on 4 vCPUs (Intel Xeon).", "Together these used 5.7 vCPU-minutes."]}}